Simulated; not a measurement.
{"formula": "CsGeBr3", "space_group": "R3m", "property": "electric field gradients and quadrupole couplings", "method": {"name": "r²SCAN+rVV10", "program": "dft", "known_error": "In our tests on 74 crystals, 83 quadrupole couplings of various elements lay typically 10% from the measured ones, and within 25% four times in five, though small ones can be far off."}, "notes": ["The gradients are for atoms at rest. Vzz is the tensor's principal value of largest size. A coupling is the size of eQVzz/h, for the isotope's tabulated quadrupole moment Q (Stone, IAEA, INDC(NDS)-0833, 2021).", "The remaining notes are on the crystal's structure and ground state.", "The gap of a halide in r²SCAN+rVV10 is typically 25 to 35% too narrow, by our tests."], "values": {"sites": {"Cs": {"Vzz_1e21_V_per_m2": 0.8, "asymmetry": 0.0, "isotope": "133Cs", "quadrupole_coupling_size_MHz": 0.067, "highest_NQR_line_MHz": 0.014}, "Ge": {"Vzz_1e21_V_per_m2": -3.14, "asymmetry": 0.0, "isotope": "73Ge", "quadrupole_coupling_size_MHz": 14.9, "highest_NQR_line_MHz": 2.48}, "Br": {"Vzz_1e21_V_per_m2": 28.8, "asymmetry": 0.01, "Vzz_axis": "towards a neighbouring Ge", "isotope": "79Br", "quadrupole_coupling_size_MHz": 215, "highest_NQR_line_MHz": 107}}}, "structure": {"cell": {"a": 7.827, "c": 9.849}, "sites": [["Cs", "3a", 0, 0, 0], ["Ge", "3a", 0, 0, 0.4767], ["Br", "9b", 0.1606, 0.8394, 0.3423]], "relaxed_in": "r²SCAN+rVV10", "starting_structure": "a calculated one from the Materials Project"}, "ground_state": {"method": "r²SCAN+rVV10", "program": "dft", "energy_above_hull_meV_per_atom": 0, "magnetic_order": "none"}, "notes_on_the_results": {"notes": ["Among the atoms of Br, Vzz lies along 3 different directions.", "By Löwdin's projections, Br's p orbital along the axis of Vzz holds 1.57 electrons, and the two across it 1.87 each on average. These counts move charge from anions to cations, so they compare only between sites with like neighbours, and to about 0.03 electron. In our tests such counts followed large changes of a gradient, but not always those of about 10%."]}, "run_times": {"this_property": ["r²SCAN+rVV10 single point with electric field gradients (5 atoms, 256 k-points): 7 s on 4 vCPUs (AMD EPYC).", "r²SCAN+rVV10 single point (5 atoms, 256 k-points): 8 s on 4 vCPUs (AMD EPYC).", "Together these used 60 vCPU-seconds."]}}